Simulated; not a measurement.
{"formula": "AgMnAuO4", "space_group": "Imma", "property": "electric field gradients and quadrupole couplings", "method": {"name": "r²SCAN+U (U = 1.7 eV on Mn)", "program": "dft", "known_error": "These runs use the DFT code's usual PAW data, as the ground state did."}, "notes": ["The gradients are for atoms at rest. Vzz is the tensor's principal value of largest size. A coupling is the size of eQVzz/h, for the isotope's tabulated quadrupole moment Q (Stone, IAEA, INDC(NDS)-0833, 2021). A site's number counts its element's sites in the structure's order.", "Spin–orbit coupling is left out, which can move the gradients at and beside Au. In our tests it moved some heavy elements' by next to nothing, and Bi's in Bi₂Se₃ by over half.", "The gradients are those of the magnetic state, whose order, uneven filling of the orbitals or slight distortion can give a site a gradient or an asymmetry that the structure's symmetry forbids. Where it makes a site's atoms differ, the largest is given. An NQR line leaves out the hyperfine field of that order, which would split it.", "The remaining notes are on the crystal's structure and ground state.", "A non-collinear magnetic order, of which none was calculated, may be lower.", "In our tests on oxides, the gap in r²SCAN with a U missed measured ones by 0.5 eV on average, and was about as often too wide as too narrow.", "r²SCAN+U can choose the wrong magnetic order, or give one to a crystal that really has none."], "caution": "The crystal's structure or ground state is in some doubt; see the notes after the results.", "structure": {"cell": {"a": 5.666, "b": 6.003, "c": 10.383}, "sites": [["Ag", "4e", 0, 0.25, 0.6152], ["Mn", "4c", 0.25, 0.25, 0.25], ["Au", "4a", 0, 0, 0], ["O", "8h", 0, 0.0458, 0.2612], ["O", "8i", 0.2227, 0.25, 0.058]], "relaxed_in": "r²SCAN+U (U = 1.7 eV on Mn)", "starting_structure": "a calculated one from the Alexandria database"}, "values": {"sites": {"Ag": {"Vzz_1e21_V_per_m2": 12.3, "asymmetry": 0.2}, "Mn": {"Vzz_1e21_V_per_m2": 8.62, "asymmetry": 0.23, "isotope": "55Mn", "quadrupole_coupling_size_MHz": 68.8, "highest_NQR_line_MHz": 20.4}, "Au": {"Vzz_1e21_V_per_m2": 17.5, "asymmetry": 0.65, "Vzz_axis": "along a", "isotope": "197Au", "quadrupole_coupling_size_MHz": 232, "highest_NQR_line_MHz": 124}, "O1": {"Vzz_1e21_V_per_m2": -6.12, "asymmetry": 0.04, "isotope": "17O", "quadrupole_coupling_size_MHz": 3.79, "highest_NQR_line_MHz": 1.14}, "O2": {"Vzz_1e21_V_per_m2": -9.02, "asymmetry": 0.16, "isotope": "17O", "quadrupole_coupling_size_MHz": 5.59, "highest_NQR_line_MHz": 1.67}}}, "ground_state": {"method": "r²SCAN+U", "program": "dft", "energy_above_hull_meV_per_atom": 112, "magnetic_order": "antiferromagnetic"}, "notes_on_the_results": {"notes": ["By Löwdin's projections in the DFT code, Au's d orbitals hold 9.06 electrons, and dxy + dx²−y² − (dxz + dyz)/2 − dz² is +0.29, with z along the axis of Vzz. These counts move charge from anions to cations, so they compare only between sites with like neighbours, and to about 0.03 electron. A positive imbalance makes Vzz more positive, but uneven p orbitals, which aren't counted, often outweigh it.", "The gradient at Au is less sure than the known error says. Those of linear gold(I) were 11 to 38% too small, and those of square-planar gold(III) up to 1.9 mm/s off, most of all where the measured one is near zero.", "The remaining notes are on the crystal's structure and ground state.", "The electrons with a U may settle in several states, and this is the lowest that a search found in this cell."]}, "run_times": {"this_property": ["r²SCAN+U single point with electric field gradients (14 atoms, 240 k-points, spin-polarised): 3.1 min on 4 vCPUs (Intel Xeon).", "r²SCAN+U single point (14 atoms, 240 k-points, spin-polarised): 40 s on 16 vCPUs (AMD EPYC).", "Together these used 23 vCPU-minutes."]}}